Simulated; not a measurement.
{"formula": "In2UBr6", "space_group": "P2_1/c", "property": "electric field gradients and quadrupole couplings", "method": {"name": "r²SCAN+U (U = 1 eV on uranium)", "program": "dft", "known_error": "In our tests on 74 crystals, none a known magnet or with a U, 83 quadrupole couplings lay typically 10% from the measured ones, but small ones can be far off, and in four salts with nearly degenerate d orbitals Fe's Mössbauer splittings were mostly 1.6 to 3 times too large."}, "notes": ["The gradients are for atoms at rest. Vzz is the tensor's principal value of largest size. A coupling is the size of eQVzz/h, for the isotope's tabulated quadrupole moment Q (Stone, IAEA, INDC(NDS)-0833, 2021). A site's number counts its element's sites in the structure's order.", "Spin–orbit coupling is left out, which can move the gradients at and beside In and U. In our tests it moved some heavy elements' by next to nothing, and Bi's in Bi₂Se₃ by over half.", "The gradients are those of the magnetic state, whose order, uneven filling of the orbitals or slight distortion can give a site a gradient or an asymmetry that the structure's symmetry forbids. Where it makes a site's atoms differ, the largest is given. An NQR line leaves out the hyperfine field of that order, which would split it.", "The remaining notes are on the crystal's structure and ground state.", "The ground state's moments on uranium are the spins alone, without the orbital moments that spin–orbit coupling brings. The real moments on uranium, and their order, may be quite different, or they may vanish.", "In our tests on UO₂, CeO₂ and CeF₃, the gap in r²SCAN+U was about 1 to 3 eV too narrow (against the measured gaps in Chen and Kaltsoyannis, J. Phys. Chem. C 126, 11426, 2022; Lukens et al., Chemical Science, 2023; and Itoh et al., Journal of Luminescence, 2009).", "With spin–orbit coupling a gap in r²SCAN+U is usually too narrow, so it needn't be nearer the real one than the gap without.", "r²SCAN+U can choose the wrong magnetic order, or give one to a crystal that really has none."], "caution": "Some of these results are doubtful; see the notes after them.", "structure": {"cell": {"a": 7.555, "b": 8.494, "c": 12.632, "beta": 124.08}, "sites": [["In", "4e", 0.2881, 0.0991, 0.7662], ["U", "2a", 0, 0, 0], ["Br", "4e", 0.1415, 0.0309, 0.2558], ["Br", "4e", 0.2302, 0.7222, 0.057], ["Br", "4e", 0.357, 0.1672, 0.0427]], "relaxed_in": "r²SCAN+U (U = 1 eV on uranium)", "starting_structure": "a calculated one from the Open Quantum Materials Database"}, "values": {"sites": {"In": {"Vzz_1e21_V_per_m2": 0.64, "asymmetry": 0.98, "isotope": "115In", "quadrupole_coupling_size_MHz": 12.0, "highest_NQR_line_MHz": 1.84}, "U": {"Vzz_1e21_V_per_m2": null}, "Br1": {"Vzz_1e21_V_per_m2": -7.06, "asymmetry": 0.25, "Vzz_axis": "at 89° to its shortest bond (to U)", "isotope": "79Br", "quadrupole_coupling_size_MHz": 52.7, "highest_NQR_line_MHz": 26.6}, "Br2": {"Vzz_1e21_V_per_m2": -8.06, "asymmetry": 0.8, "Vzz_axis": "at 79° to its shortest bond (to U)", "isotope": "79Br", "quadrupole_coupling_size_MHz": 60.2, "highest_NQR_line_MHz": 33.1}, "Br3": {"Vzz_1e21_V_per_m2": -4.2, "asymmetry": 0.75, "Vzz_axis": "at 85° to its shortest bond (to U)", "isotope": "79Br", "quadrupole_coupling_size_MHz": 31.4, "highest_NQR_line_MHz": 17.1}}}, "ground_state": {"method": "r²SCAN+U", "program": "dft", "energy_above_hull_meV_per_atom": 40, "magnetic_order": "ferromagnetic", "kind_of_order_is_decided_in_this_method": false}, "notes_on_the_results": {"notes": ["In 10²¹ V/m², Vzz comes out as +5.15 (asymmetry 0.10) at U. That isn't given as a value, since the f shell may be partly filled, and this calculation can't be relied on for which of its orbitals are filled.", "By Löwdin's projections, Br1's p orbital along the axis of Vzz holds 1.82 electrons, and the two across it 1.73 each on average; Br2's p orbital along the axis of Vzz holds 1.83 electrons, and the two across it 1.73 each on average; Br3's p orbital along the axis of Vzz holds 1.80 electrons, and the two across it 1.75 each on average. These counts move charge from anions to cations, so they compare only between sites with like neighbours, and to about 0.03 electron. In our tests an imbalance of under 0.2 electron followed the gradient poorly.", "Where the asymmetry is near 1, Vzz's sign and axis say little.", "The remaining notes are on the crystal's structure and ground state.", "The magnetic order is undecided, since the lowest states are too close to rank with confidence. The spins lie 7.6 Å or more apart and hardly couple, so they would be paramagnetic at all but the lowest temperatures.", "The electrons with a U may settle in several states, and this is the lowest that a search found in this cell."]}, "run_times": {"this_property": ["r²SCAN+U single point with electric field gradients (18 atoms, 60 k-points, spin-polarised): 71 s on 16 vCPUs (Intel Xeon).", "r²SCAN+U single point (18 atoms, 60 k-points, spin-polarised): 90 s on 16 vCPUs (Intel Xeon).", "Together these used 43 vCPU-minutes."]}}